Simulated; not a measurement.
{"formula": "La2AsN", "space_group": "P2/c", "property": "Bader charges", "method": {"name": "r²SCAN+rVV10, with Bader's analysis of the density", "program": "our DFT code", "known_error": "In our tests on over 100 crystals, our DFT code's and VASP's mean charges of an element differed by 0.01 e in the median, and by about 0.3 e at most, in perchlorates, where our DFT code's match a calculation with all the electrons."}, "notes": ["A Bader charge is not an oxidation state: in a salt it's usually smaller, and in an alloy it also counts how the atoms share the space.", "Our own script averages the atoms' charges, and gives any maximum of the density on a bond between two like atoms of a non-metal or metalloid to those atoms."], "caution": "The crystal's structure or ground state is in some doubt; see the notes after the results.", "structure": {"cell": {"a": 6.077, "b": 6.039, "c": 12.405, "beta": 116.65}, "sites": [["La", "4g", 0.0918, 0.224, 0.1009], ["La", "4g", 0.3128, 0.229, 0.8512], ["As", "4g", 0.3849, 0.2695, 0.3751], ["N", "4g", 0.0445, 0.1625, 0.6231]], "relaxed_in": "r²SCAN+rVV10", "starting_structure": "a calculated one from the Alexandria database"}, "values": {"mean_charges_e": {"La": 1.71, "As": -1.68, "N": -1.74}, "mean_basin_volumes_Å3": {"La": 23.3, "As": 35.3, "N": 19.9}}, "ground_state": {"method": "r²SCAN+rVV10", "program": "our DFT code", "energy_above_hull_meV_per_atom": 131, "magnetic_order": "none"}, "notes_on_the_results": {"notes": ["The remaining notes are on the crystal's structure and ground state.", "Another structure of this formula, one built by analogy with a form of La₂BiN, in space group P4/nmm, lies 51 meV per atom below the crystal.", "At its size, the gap in r²SCAN+rVV10 is typically 20 to 40% too narrow, by our tests, and can be under half the real one."]}, "run_times": {"this_property": ["Our DFT code, r²SCAN+rVV10 single point with Bader charges (16 atoms, 100 k-points): 25 s on 16 vCPUs (Intel Xeon)."]}}